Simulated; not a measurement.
{"formula": "Li3P7", "space_group": "P2_12_12_1", "property": "point defect", "of": {"defect": "P vacancy", "site": ["P", "4a", 0.0339, 0.9436, 0.566]}, "method": {"name": "DD-RSH-CAM supercell at one k-point, with the atoms held where r²SCAN left them after a search in PBEsol, and corrected for its size", "program": "VASP 6.6.1, with our DFT code for the band gap and the permittivities, our DFT code for the search for higher spins, and pydefect 0.10.1 for the correction"}, "notes": ["The remaining notes are on the crystal's structure and ground state.", "The gap in r²SCAN is typically 20 to 30% too narrow, by our tests."], "caution": "Some of these results are doubtful; see the notes after them.", "values": {"host_band_gap_eV": 2.88, "stable_charges": null, "transition_levels": [{"charges": "+3/+1", "above_valence_band_eV": 0.06, "below_conduction_band_eV": 2.82}, {"charges": "+1/0", "above_valence_band_eV": null, "below_conduction_band_eV": null}, {"charges": "0/-1", "above_valence_band_eV": null, "below_conduction_band_eV": null}, {"charges": "-1/-2", "above_valence_band_eV": null, "below_conduction_band_eV": null}, {"charges": "-2/-3", "above_valence_band_eV": null, "below_conduction_band_eV": null}]}, "structure": {"cell": {"a": 7.625, "b": 9.831, "c": 10.536}, "sites": [["Li", "4a", 0.0703, 0.0255, 0.0147], ["Li", "4a", 0.0977, 0.801, 0.8093], ["Li", "4a", 0.1508, 0.6929, 0.3161], ["P", "4a", 0.0334, 0.9298, 0.2343], ["P", "4a", 0.0339, 0.9436, 0.566], ["P", "4a", 0.0945, 0.6334, 0.0048], ["P", "4a", 0.1265, 0.2816, 0.0046], ["P", "4a", 0.1366, 0.0483, 0.3882], ["P", "4a", 0.1841, 0.4287, 0.6178], ["P", "4a", 0.218, 0.3747, 0.1805]], "relaxed_in": "r²SCAN", "starting_structure": "a calculated one from the Materials Project"}, "ground_state": {"method": "r²SCAN", "program": "our DFT code", "energy_above_hull_meV_per_atom": 3, "magnetic_order": "none"}, "notes_on_the_results": {"notes": ["Charges from +3 to −3 were calculated, in a supercell of 80 atoms whose images lie 12.4 Å apart. There, at one mean-value k-point, away from Γ, VASP relaxed 20 defect structures with PBEsol, and then, with r²SCAN, the best at each charge that the defect held. A relaxation stops, often at its first step in the second functional, once it is predicted to gain under 4 meV more in the first or 8 meV in the second, and that gain is counted. One that runs out of steps may have up to 50 meV left. The size correction (after Kumagai and Oba) uses a static permittivity of 9.1 to 10.4 by axis. Of three sites it is on the one that is lowest at a charge of +1, by 0.11 and 0.33 eV in PBEsol. Its other charges were started only there, and on another site its levels may differ. Of the seven sites that P has, only three were calculated.", "VASP then ran DD-RSH-CAM on eight of the defect's structures and on the perfect cell, with the atoms held. Those are the states that were stable in r²SCAN or might become so, and the hybrid hasn't tested any other charge. The valence-band top is the perfect cell's highest level, moved by r²SCAN's step from its k-point to the true top, and the gap of 2.9 eV is DD-RSH-CAM's by our DFT code. DD-RSH-CAM's share of exact exchange falls from 100% at short range to 16% at long range, which is the inverse of the crystal's electronic permittivity, and is half way between at 0.4 Å.", "The level (+3/+1) lies 0.06 eV above the valence-band top and 2.82 eV below the conduction-band bottom. It takes more than one electron at once (negative U), and there the charge +2 lies 0.23 eV higher.", "At a charge of +1, one P atom nearby moves 1.4 Å away from the site, and then has 2 P at 2.21 Å and 1 Li at 2.51 Å, while 2 other P atoms move 0.8 Å. At a charge of 0, with one unpaired electron and 73% of the atoms' spin on two P, one P atom nearby moves 1.3 Å away from the site, and then has 2 P at 2.23 Å and 3 Li at 2.50 to 2.70 Å, while 2 other P atoms move 0.7 Å. At a charge of −1, its 3 nearest P (at first 2.14 to 2.28 Å away) move by up to 0.3 Å outwards. At a charge of +3, one P atom nearby moves 1.6 Å away from the site, and then has 3 P at 2.20 to 2.34 Å and 1 Li at 2.60 Å, while one other P atom moves 1.0 Å, and 5 atoms have between them formed 3 P–P bonds of 2.20 to 2.37 Å. At a charge of −2, with one unpaired electron and 63% of the atoms' spin on two P, one Li atom nearby moves 2.4 Å, into the empty site, and then has 3 P at 2.38 to 2.80 Å.", "Where a closed shell's last filled and first empty orbitals lay close in energy and were at least partly localised, our DFT code relaxed it in r²SCAN both without spin and as a triplet. For the charge of −1, where they lay 0.76 eV apart, the triplet lies 0.40 eV higher than the closed shell. Our DFT code then ran DD-RSH-CAM on both spins, each held at its own structure in r²SCAN. In DD-RSH-CAM the triplet at −1 is 0.34 eV higher than the closed shell. No state with opposed spins and no net moment was sought.", "That near the valence-band top, and at so high a charge, (+3/+1) may not lie in the gap at all, given the error of the correction for the cell's size.", "At a charge of −2 it has in effect become Li on P's site beside a vacancy of Li. No barrier to that change was calculated, so a plain vacancy may persist, with other levels. Only the nearest neighbours are listed, so longer bonds may be left out.", "The study in r²SCAN has these doubts, which the hybrid hasn't tested. A separate search, for the crystal's doping limits, found this defect lower, with a formation energy at the valence-band top of 2.53 eV at a charge of −1, though perhaps on another site. So a stable charge or a level may be missing or wrong here.", "The charge −1 is stable by only 0.02 eV, which is within this method's error, so it may not be stable at all.", "At some charges this defect may have a lower structure than the one that is described here, on this site or another. So the values that this is likeliest to change aren't given, and the others are for the structures that were found."], "on_the_method": {"known_error": "This sort of defect wasn't checked systematically, but donors' levels deeper than 0.1 eV were 0.4 eV from measured ones on average, and anion vacancies' 0.2 eV."}}, "run_times": {"this_property": ["Our DFT code, r²SCAN DFPT permittivity and Born charges with their ground state (40 atoms, 24 k-points, further k-points of its own for the field's response): 64 s on 16 vCPUs (AMD EPYC).", "Our DFT code, RPA@r²SCAN dielectric matrix at one q-point with its ground state (40 atoms, 1 k-point, 3,295 empty bands, 100 eV screening cutoff): 3.2 min on 16 vCPUs (AMD EPYC).", "Our DFT code, DD-RSH-CAM single point (40 atoms, 3×3×3 k-mesh): 3.3 min on 32 vCPUs (AMD EPYC).", "Our DFT code, DD-RSH-CAM's screened stand-in single point with band energies (40 atoms, 3×3×3 k-mesh, bands at 3 k-points): 5.1 min on 32 vCPUs (AMD EPYC).", "Our DFT code, r²SCAN single point (40 atoms, 3×3×3 k-mesh): 8 s on 16 vCPUs (AMD EPYC).", "Our DFT code, HSE06 single point with band energies (40 atoms, 3×3×3 k-mesh, bands at 3 k-points): 4.7 min on 32 vCPUs (AMD EPYC).", "Our DFT code, r²SCAN single point with band energies (40 atoms, 36 k-points, bands at 4 k-points): 13 s on 16 vCPUs (AMD EPYC).", "Our DFT code, r²SCAN DFPT Γ-point phonons, permittivity and Born charges with their ground state (40 atoms, 24 k-points, further k-points of its own for the field's response): 3.8 min on 16 vCPUs (AMD EPYC).", "pydefect, finite-size charge corrections, 45 runs: 2 to 3 s each on 4 vCPUs, summing to 1.8 min.", "Our DFT code, r²SCAN relaxation of a supercell's atoms, to compare its spins, 2 runs (79 atoms, 1 k-point): 61 s (4 steps) and 3.8 min (spin-polarised, 8 steps) on 4 vCPUs (Intel Xeon).", "Our DFT code, DD-RSH-CAM single point of a supercell, to compare its spins, 2 runs (79 atoms, 1 k-point): 66 s and 3.0 min (spin-polarised) on 4 vCPUs (Intel Xeon).", "Its runs, timed or not, include those on the perfect crystal, and the semilocal search for the defect's structures."]}}